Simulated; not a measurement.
{"formula": "LaOI", "space_group": "P4/nmm", "property": "band gap", "method": {"name": "HSE06, without phonons or spin–orbit coupling, but for the values that name the coupling", "program": "dft"}, "notes": ["The change that spin–orbit coupling makes to the gap is from HSE06 made self-consistent with it."], "values": {"band_gap_eV": 4.59, "gap_type": "direct", "valence_top_at": "Γ", "conduction_bottom_at": "Γ", "least_direct_gap_eV": 4.59, "band_gap_with_spin_orbit_eV": 4.24, "least_direct_gap_with_spin_orbit_eV": 4.24}, "structure": {"origin_choice": 2, "cell": {"a": 4.153, "c": 9.135}, "sites": [["La", "2c", 0.25, 0.25, 0.1297], ["O", "2a", 0.75, 0.25, 0], ["I", "2c", 0.25, 0.25, 0.666]], "relaxed_in": "r²SCAN+rVV10", "starting_structure": "a measured one from the Crystallography Open Database"}, "measured": ["The measured optical gap is 4.82 eV, at an unstated temperature, by diffuse reflectance, on a powder, taken here to be of the form with space group P4/nmm (Park and co-authors).", "A measured optical gap includes the effect of vibrations, which usually narrow it, by as much as 1 eV in the widest gaps. The exciton's binding lowers it too, and only some calculations include that. It can lie above a calculated one where the gap is indirect or forbidden, or where it is read from a Tauc plot, which depends on the kind of transition that is assumed."], "ground_state": {"method": "r²SCAN+rVV10", "program": "dft", "energy_above_hull_meV_per_atom": 0, "band_gap_eV": 3.73, "band_gap_with_spin_orbit_eV": 3.42, "magnetic_order": "none"}, "notes_on_the_results": {"on_the_method": {"known_error": "In our tests on crystals other than halides to which it gave 4 to 6 eV, HSE06 missed 14 measured band gaps by 0.4 eV on average, nearly always too narrow, and 28 edges of absorption by as much, either way."}}, "run_times": {"this_property": ["HSE06 single point with band energies (6 atoms, 36 k-points, bands at 3 k-points): 13 s on 16 vCPUs (AMD EPYC).", "HSE06 single point (6 atoms, 32 k-points): 8 s on 16 vCPUs (AMD EPYC).", "HSE06+SOC single point (6 atoms, 32 k-points): 41 s on 16 vCPUs (AMD EPYC).", "Together these used 17 vCPU-minutes."]}}